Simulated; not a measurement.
{"formula": "RbPu2Br7", "space_group": "Cmmm", "property": "band gap", "method": {"name": "HSE06, without phonons or spin–orbit coupling", "program": "dft", "known_error": "We have no test on such magnets, and in our tests on four magnetic dioxides of actinides HSE06 missed the measured gap by 0.3 eV on average."}, "notes": ["Whether the gap is direct is judged in the zone of the magnetic cell, which is twice as large as the crystal's primitive cell and folds its bands.", "Spin–orbit coupling, which is left out, splits a partly filled f shell, and may change this gap markedly.", "The remaining notes are on the crystal's structure and ground state.", "A partly filled 5f shell has several states in r²SCAN, and a calculation can end in one that is up to 0.1 eV per atom above the lowest, with another gap and another ranking of the magnetic orders.", "r²SCAN puts the filled 5f levels of plutonium too high and the empty ones too low, so the real gap may be much wider than r²SCAN's, as it was by 1.5 to 2 eV in our tests of three dioxides.", "r²SCAN+rVV10 can choose the wrong magnetic order, or give one to a crystal that really has none."], "caution": "The crystal's structure or ground state is in some doubt; see the notes after the results.", "structure": {"cell": {"a": 9.129, "b": 14.587, "c": 5.672}, "sites": [["Rb", "2a", 0, 0, 0], ["Pu", "4j", 0, 0.3026, 0.5], ["Br", "2c", 0.5, 0, 0.5], ["Br", "4i", 0, 0.289, 0], ["Br", "8q", 0.1871, 0.1364, 0.5]], "relaxed_in": "r²SCAN+rVV10", "starting_structure": "a calculated one from the Alexandria database"}, "values": {"band_gap_eV": 3.01, "gap_type": "direct", "least_direct_gap_eV": 3.01, "band_gap_with_spin_orbit_eV": null}, "ground_state": {"method": "r²SCAN+rVV10", "program": "dft", "energy_above_hull_meV_per_atom": 73, "band_gap_eV": 0.94, "band_gap_with_spin_orbit_eV": 0.65, "magnetic_order": "antiferromagnetic"}, "notes_on_the_results": {"notes": ["HSE06 with spin–orbit coupling isn't set up here for magnets. The change that the coupling makes in r²SCAN+rVV10 would leave a gap of 2.72 eV, but what it does to this partly filled shell there needn't hold in HSE06.", "The remaining notes are on the crystal's structure and ground state.", "The ground state's moments on plutonium are the spins alone, without the orbital moments that spin–orbit coupling brings. The real moments on plutonium, and their order, may be quite different, or they may vanish."]}, "run_times": {"this_property": ["HSE06 single point with band energies, 2 runs (20 atoms, 16 k-points, bands at 4 k-points, spin-polarised): 6.5 to 16 min each on 32 vCPUs (Intel Xeon).", "PBEsol+U single point, 2 runs (20 atoms, 4 k-points, spin-polarised): 20 s each on 4 vCPUs (Intel Xeon).", "PBEsol+U search for the lowest filling of the orbitals (20 atoms, 4 k-points, spin-polarised, light settings): 2.1 min on 4 vCPUs (Intel Xeon).", "Together these used 12 vCPU-hours."]}}